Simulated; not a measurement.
{"formula": "BaMg3Ga", "space_group": "P2_1/m", "property": "Bader charges", "method": {"name": "r²SCAN, with Bader's analysis of the density", "program": "our DFT code", "known_error": "In our tests on over 100 crystals, our DFT code's and VASP's mean charges of an element differed by 0.01 e in the median, and by about 0.3 e at most, in perchlorates, where our DFT code's match a calculation with all the electrons."}, "notes": ["Sites are numbered by element in the order of the structure's list, and are given only where an element's atoms differ by 0.05 e or more.", "A Bader charge is not an oxidation state: in a salt it's usually smaller, and in an alloy it also counts how the atoms share the space.", "Our own script averages the atoms' charges, and gives any maximum of the density on a bond between two like atoms of a non-metal or metalloid to those atoms.", "Electrons between the atoms, as in an electride, count as an atom's unless the density has a maximum there."], "structure": {"cell": {"a": 7.881, "b": 4.654, "c": 7.986, "beta": 108.69}, "sites": [["Ba", "2e", 0.1937, 0.25, 0.1676], ["Mg", "2e", 0.0977, 0.25, 0.6336], ["Mg", "2e", 0.6463, 0.25, 0.109], ["Mg", "2e", 0.6559, 0.25, 0.4787], ["Ga", "2e", 0.4718, 0.25, 0.7364]], "relaxed_in": "r²SCAN", "starting_structure": "a calculated one from the Alexandria database"}, "values": {"mean_charges_e": {"Ba": 0.99, "Mg": 0.73, "Ga": -3.18}, "charges_of_unlike_sites_e": {"Mg1": 0.17, "Mg2": 0.92, "Mg3": 1.1}, "mean_basin_volumes_Å3": {"Ba": 32.9, "Mg": 18.3, "Ga": 50.8}}, "ground_state": {"method": "r²SCAN", "program": "our DFT code", "energy_above_hull_meV_per_atom": 40, "magnetic_order": "none"}, "run_times": {"this_property": ["Our DFT code, r²SCAN single point with Bader charges (10 atoms, 336 k-points): 14 s on 16 vCPUs (AMD EPYC)."]}}